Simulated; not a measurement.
{"formula": "ZnIn2Te4", "space_group": "I-4", "property": "an insulator's gap by GW with its levels iterated, and r²SCAN's screening held", "method": {"name": "evGW₀, starting from the crystal as relaxed in r²SCAN+rVV10", "program": "VASP 6.6.1; our DFT code", "as_run": ["evGW₀, by VASP on top of our DFT code's G₀W₀, on the structure that r²SCAN+rVV10 relaxed in our DFT code, without spin–orbit coupling or phonons. The levels in G are iterated, while the orbitals and the screening stay r²SCAN's."], "by_quantity": ["band gap, least direct gap: evGW₀"], "in_general": "The quasiparticle levels are put back into the Green's function until they reproduce themselves, while the orbitals and the screening stay r²SCAN's. That suits s and p semiconductors, and fails where r²SCAN's bands are poor. Spin–orbit coupling and phonons are left out. On nine simple solids it missed measured gaps, with phonons' effect removed, by 0.1 eV on average and 0.4 at worst. Our DFT code calculates the first step and VASP the further cycles. Our own scripts extrapolate the first step in plane waves and k-points, add the cycles' change, and interpolate onto denser bands."}, "notes": ["evGW₀, by VASP on top of our DFT code's G₀W₀, on the structure that r²SCAN+rVV10 relaxed in our DFT code, without spin–orbit coupling or phonons. The levels in G are iterated, while the orbitals and the screening stay r²SCAN's."], "values": {"band_gap_by_evGW₀_in_eV": 2.03, "least_direct_gap_by_evGW₀_in_eV": 2.03}, "structure": {"cell": {"a": 6.157, "c": 12.335}, "sites": [["Zn", "2a", 0, 0, 0], ["In", "2b", 0, 0, 0.5], ["In", "2c", 0, 0.5, 0.25], ["Te", "8g", 0.2134, 0.2648, 0.8676]], "relaxed_in": "r²SCAN+rVV10", "starting_structure": "a calculated one from the Materials Project"}, "notes_on_the_results": {"notes": ["Band gap by evGW₀: 2.03 eV, direct, at Γ.", "Between the two edge states r²SCAN gives a gap of 1.40 eV, one step of GW from it gives 1.94 and evGW₀ gives 2.03.", "One step keeps only the share Z of the correction, 0.77 at the top and 0.79 at the bottom, and iterating the levels restores part of the rest.", "Convergence: the first step is our DFT code's, extrapolated in its k-mesh and basis, with a remainder that is fitted to higher cutoffs in small cells. What the cycles add to it is VASP's, on 16 k-points with the screening cut off at 100 eV. The numerical error is about ±0.08 eV, its largest part from the first step's extrapolations.", "Spin–orbit coupling narrows r²SCAN's gap by 0.27 eV, which isn't included."], "on_the_method": {"caveats": ["The numerical error is about ±0.08 eV, its largest part from the first step's extrapolations."], "uncertainty_of_the_calculation": {"band gap": "0.08 eV"}}}, "run_times": {"this_calculation": ["Our DFT code, G₀W₀@r²SCAN quasiparticle energies with their ground state, 3 runs (7 atoms): from 25 s (32 k-points, 582 bands, 100 eV screening cutoff) to 56 s (4 k-points, 2,289 bands, 260 eV screening cutoff) on 16 vCPUs (AMD EPYC), summing to 1.8 min.", "Our DFT code, G₀W₀@r²SCAN quasiparticle energies with their ground state, 3 runs (7 atoms, 4 k-points): from 14 s (582 bands, 100 eV screening cutoff) to 44 s (1,188 bands, 165 eV screening cutoff) on 4 vCPUs, summing to 84 s.", "Our DFT code, r²SCAN+rVV10 single point with band energies (7 atoms, 36 k-points, bands at 11 k-points): 5 s on 4 vCPUs (AMD EPYC 9R45).", "Our DFT code, r²SCAN single point, 2 runs (7 atoms): 5 s (36 k-points) and 62 s (200 k-points) on 4 vCPUs.", "Our DFT code, r²SCAN single point with band energies, 2 runs (7 atoms, 36 k-points): 14 s (bands at 18 k-points) and 30 s (bands at 62 k-points) on 4 vCPUs.", "Our DFT code, r²SCAN+SOC single point with band energies (7 atoms, 36 k-points, with a search for the band edges over many further k-points): 6 s on 16 vCPUs (AMD EPYC)."]}}